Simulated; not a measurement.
{"formula": "SrMgGe", "space_group": "Pnma", "property": "point defect", "of": {"defect": "As on Ge's site"}, "method": {"name": "HSE06 supercell at one k-point, with the atoms held where r²SCAN left them after a search in PBEsol, and corrected for its size", "program": "VASP 6.6.1, with our DFT code for the band gap and the permittivities, and pydefect 0.10.1 for the correction", "known_error": "Twenty donors' levels were 0.13 eV from measured ones on average, but the eight deeper than 0.1 eV were 0.3 off and the worst 1.2."}, "notes": ["Only the nearest neighbours are listed, so longer bonds may be left out.", "A shallow level's depth isn't the hybrid's own, since the model takes its mass and permittivity from the study in r²SCAN.", "The remaining notes are on the crystal's structure and ground state.", "A real form can lie above another if it is made at high pressure or temperature. DFT can also misrank two forms, as r²SCAN puts rutile above anatase, and hcp Co above bcc."], "caution": "Some of these results are doubtful; see the notes after them.", "structure": {"cell": {"a": 7.842, "b": 4.605, "c": 8.567}, "sites": [["Sr", "4c", 0.0151, 0.25, 0.1834], ["Mg", "4c", 0.1413, 0.25, 0.5629], ["Ge", "4c", 0.2803, 0.25, 0.8914]], "relaxed_in": "r²SCAN", "starting_structure": "a calculated one from the Materials Project"}, "values": {"host_band_gap_eV": 0.39, "stable_charges": [1, 0], "further_charges_may_be_stable": true, "transition_levels": [{"charges": "+1/0", "above_valence_band_eV": 0.39, "below_conduction_band_eV": 0.0, "kind": "shallow donor"}]}, "ground_state": {"method": "r²SCAN", "program": "our DFT code", "energy_above_hull_meV_per_atom": 11, "magnetic_order": "none"}, "notes_on_the_results": {"notes": ["Charges from +1 to −1 were calculated, in a supercell of 48 atoms whose images lie 11.6 Å apart. There, at one mean-value k-point, away from Γ, VASP relaxed ten defect structures with PBEsol, and then, with r²SCAN, the best at each charge that the defect held. A relaxation stops, often at its first step in the second functional, once it is predicted to gain under 4 meV more in the first or 8 meV in the second, and that gain is counted. One that runs out of steps may have up to 50 meV left. The size correction (after Kumagai and Oba) uses a static permittivity of 23 to 31 by axis, from our DFT code's perturbation theory with r²SCAN. That functional gives this crystal a direct gap of only 0.32 eV, so the permittivity is a rough one, from a coarse k-mesh that avoids the points of high symmetry.", "VASP then ran HSE06 on two of the defect's structures and on the perfect cell, with the atoms held. Those are the states that were stable in r²SCAN or might become so, and the hybrid hasn't tested any other charge. The valence-band top is the perfect cell's highest level, moved by r²SCAN's step from its k-point to the true top, and the gap of 0.4 eV is HSE06's by our DFT code.", "As the Fermi level rises through the gap, the defect's charge goes from +1 to 0. (+1/0) is shallow: no deeper state of its electron was found, and a hydrogen-like model with a calculated band mass of 0.3 free-electron masses binds it by under 0.01 eV. No negative state was found to be stable in the gap.", "Counting from the valence-band top, the study from r²SCAN's energies, in the same gap, has (+1/0) shallow, under 0.01 eV from the conduction-band bottom by a hydrogen-like model.", "At a charge of +1, it has 4 Mg at 2.83 to 3.09 Å and 5 Sr at 3.25 to 3.36 Å, where Ge had 4 Mg at 2.80 to 3.02 Å and 5 Sr at 3.25 to 3.33 Å.", "In HSE06 some of the charge is in a band at a charge of 0, so that state is left out.", "At a charge of −1 the extra electrons spread widely from each of the search's usual starting structures that settled in PBEsol, whose conduction band lies too low. So four distorted starting structures were relaxed again at a k-point where that band lies 0.26 eV higher. None gave a settled structure with those electrons localised in the gap. A DX centre isn't ruled out.", "These further numbers aren't settled. A state at a charge of 0 isn't counted, since some of the charge is in a band. If it is counted, then by HSE06's own states, at +1 and 0, (+1/0) lies 0.15 eV inside the conduction band. The energy of so spread an electron depends on the cell. At its one k-point, the perfect crystal's lowest empty level lies 0.36 eV above the conduction-band bottom, and the electron gains up to 0.11 eV by exchange with itself.", "The remaining notes are on the crystal's structure and ground state.", "The crystal lies 11 meV per atom above another structure of this formula, one built by analogy with a form of BaMgGe, in space group P4/nmm.", "In r²SCAN, a gap as narrow as this crystal's is often half the real one, or less."]}, "run_times": {"this_property": ["Our DFT code, r²SCAN single point (12 atoms, 45 k-points): 9 s on 4 vCPUs (AMD EPYC).", "Our DFT code, HSE06 single point with band energies (12 atoms, 54 k-points, bands at 4 k-points): 85 s on 16 vCPUs (AMD EPYC).", "Our DFT code, r²SCAN single point with band energies (12 atoms, 72 k-points, bands at 4 k-points): 10 s on 4 vCPUs (AMD EPYC).", "Our DFT code, r²SCAN DFPT permittivity and Born charges with their ground state (12 atoms, 45 k-points): 1.7 min on 16 vCPUs (AMD EPYC).", "Our DFT code, r²SCAN DFPT Γ-point phonons with their ground state (12 atoms, 45 k-points): 11 min on 16 vCPUs (AMD EPYC).", "pydefect, finite-size charge corrections, 10 runs: 2 to 4 s each on 4 vCPUs, summing to 27 s.", "Its runs, timed or not, include those on the perfect crystal, and the semilocal search for the defect's structures."]}}